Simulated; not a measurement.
{"step": "NiCp(NO)* → Ni(Cp)* + NO*", "abbreviations": {"Cp": "cyclopentadienyl, C5H5"}, "face": "NiSi(111)", "about": "Part of a network of reactions for the thermal atomic layer deposition of NiSi on itself. The slab was cut from the crystal at rev-vdW-DF2's lattice (a = 5.156, b = 3.364, c = 5.600 Å), and is 8.2 Å thick, with its lowest 57% of atoms held and Ni and Si outermost. In rev-vdW-DF2 it had the lowest surface energy, by only 1 to 3%, of 39 endings of 9 low-index faces that aren't polar, each in its smallest cell, at chemical potentials midway between those of the film's equilibria with its two neighbouring solids. In rev-vdW-DF2's tests of this slab with Cl, CO and an adatom, a finer k-mesh than the energies' moved an energy of adsorption by up to 0.01 eV (0.8%), a wider cell (where the site was the same) by 0.009 eV (0.7%), and more held layers by 0.03 eV (2.3%), where the percentages are of those energies' mean size.", "method": "Plane-wave PAW DFT in our DFT code. rev-vdW-DF2 made the structures and vibrations, from starts that learned potentials proposed, and r²SCAN+rVV10, optB88-vdW and RPBE are single points on those structures. optB88-vdW is close kin to rev-vdW-DF2, so their agreement shows little, and RPBE has no dispersion, so it binds large fragments too weakly. A star marks what is adsorbed. Each fragment is alone in its cell on a clean face, where a film that grows is crowded and rough. Energies are electronic, with no zero-point energy unless they say so. The slab is Ni42Si48, with its lowest 51 atoms held, in a cell of 1.16 nm² by 25 Å, with a dipole correction. Its k-mesh is 2×2 shifted for structures and 3×3 shifted for energies, which are extrapolated from a Gaussian smearing of 0.2 eV. Each energy had a search for lower electronic states. rev-vdW-DF2's also tested for a magnet, and the other methods have spin only where it found one. Wavenumbers are with the slab held still, so by the reduced mass the stretch of a bond to one of its atoms is too low, by up to about half where that atom is much the lighter. Reactants and products are each at their lowest found, and apart, from runs that aren't among those timed here. For a metal complex that any cycle doses, a whole silane, H2, O2, O3 and N2O, that is only among the forms in which it lands from the gas. Free molecules and solids were relaxed in rev-vdW-DF2 too, in cells and meshes of their own, and each method has one cutoff for them and the slab. Atoms count as bonded within 1.22 times the sum of their covalent radii plus 0.1 Å, and hollows of different stacking aren't told apart.", "search": "The learned potential PET-MAD began 18 scans and 40 guesses with the bonds half made, and refined the lowest, which it also tried at 24 other places. Another learned potential climbed from 32 copies of the lowest tops. DFT tried 2 of the lowest paths, and a lower one may exist. Moves between sites and conformers are taken to be faster than the step. One calculator jumped between all these structures, which is the likely cause of any warning on its trajectory's energy.", "known_errors": ["Against 15 barriers of small molecules on Ru, Rh, Ir and NiAl, derived from measurements (three are those of functionals that match molecular beams, one of them RPBE), the mean absolute error was 0.41 eV (46% of the mean size) in rev-vdW-DF2, 0.50 (55%) in r²SCAN+rVV10, 0.35 (39%) in optB88-vdW and 0.16 (18%) in RPBE. On average rev-vdW-DF2 put the 7 from the gas 0.56 eV (77%) too low, the 5 splittings on the surface 0.29 eV (31%) too low and the 3 recombinations 0.28 eV (22%) too high. In rev-vdW-DF2, 29 differences between them of over 0.2 eV (0.87 on average) were 58% off, and 86% had the right sign. So rev-vdW-DF2 missed our pass mark (0.2 eV and 25%, with differences under 50% off and 85% right in sign). RPBE met it. Trends between faces are barely tested. No measured case had a halogen, a precursor or a large ligand, or was on Mo or a silicide.", "In all 26 whole reactions that were checked against tabulated enthalpies (of metal halides, carbonyls and RuO₄), all four methods put the way from the gaseous precursor to the film too far uphill, by a mean 1.6 to 1.9 eV a molecule (47% to 57% of the mean size). Their spread doesn't show this error, and how it's shared among the steps is unknown.", "A random 162 steps were searched again on PET-MAD alone, about three times as hard and from another seed. In rev-vdW-DF2 its top was over 0.1 eV lower (about 14% of a typical barrier) in 24, and that much higher in 11. Only 10 of the lower ones were converged saddles that lead to the products, and those were at most 0.5 eV lower.", "As a test of the program alone, VASP made r²SCAN+rVV10 single points on the same structures for 1099 steps of smaller fragments without spin. Its barriers differed from our DFT code's by a mean 0.004 eV (0.6% of their mean size), and by at most 0.03."], "outcome": "The top is a saddle that was converged on DFT's forces, with a negative curvature along its mode. DFT relaxations from its two sides gave the structures before and after it. Those could stop at 0.05 eV/Å, so either may be a shelf and no true minimum.", "top_above_the_reactants_eV": {"rev-vdW-DF2": 0.27, "r²SCAN+rVV10": 0.36, "optB88-vdW": 0.28, "RPBE": 0.31, "range": "0.09 eV, 30% of their mean size (0.09 eV without RPBE)"}, "top_above_the_free_molecule_eV": {"rev-vdW-DF2": -2.5, "r²SCAN+rVV10": -2.9, "optB88-vdW": -2.57, "RPBE": -1.02, "range": "1.88 eV, 84% of their mean size (0.40 eV without RPBE)", "signs": "agree"}, "reaction_energy_eV": {"rev-vdW-DF2": -0.96, "r²SCAN+rVV10": -1.04, "optB88-vdW": -0.95, "RPBE": -0.72, "range": "0.32 eV, 35% of their mean size (0.09 eV without RPBE)", "signs": "agree"}, "rates": {"about": "By transition-state theory, at kT/h over the highest in free energy of the top and the two sides, with no tunnelling, diffusion or count of equivalent paths. Where two fragments meet, a constant is per site, and is to be multiplied by both coverages. The adsorbate's atoms vibrate harmonically on a rigid slab, with imaginary modes and those under 50 cm⁻¹ raised to that, which understates the entropy of what is loosely bound.", "°C": [200, 300, 400], "forward": {"rev-vdW-DF2_zero_point_change_to_the_top_eV": -0.03, "rev-vdW-DF2_prefactor_over_the_top_at_300_°C_per_s": "3.9e+12", "log10_rate_constant_per_s": {"rev-vdW-DF2": [10.0, 10.4, 10.8], "r²SCAN+rVV10": [9.0, 9.6, 10.1], "optB88-vdW": [9.8, 10.3, 10.7], "RPBE": [9.5, 10.1, 10.5], "range": [1.0, 0.8, 0.7], "range_without_RPBE": [1.0, 0.8, 0.7]}}, "backward": {"rev-vdW-DF2_zero_point_change_to_the_top_eV": -0.03, "rev-vdW-DF2_prefactor_over_the_top_at_300_°C_per_s": "7.6e+12", "log10_rate_constant_per_s": {"rev-vdW-DF2": [0.0, 2.3, 3.9], "r²SCAN+rVV10": [-1.8, 0.8, 2.6], "optB88-vdW": [0.0, 2.3, 3.9], "RPBE": [2.2, 4.1, 5.4], "range": [4.0, 3.3, 2.8], "range_without_RPBE": [1.8, 1.5, 1.3]}}, "from_the_gas": {"about": "Of an ideal gas that is trapped at every collision, and then either leaves or takes this step, on 15 sites a nm².", "collisions_per_site_and_s_at_10_Pa": [6500.0, 5900.0, 5500.0], "log10_chance_per_collision": {"rev-vdW-DF2": [0.0, 0.0, 0.0], "r²SCAN+rVV10": [0.0, 0.0, 0.0], "optB88-vdW": [0.0, 0.0, 0.0], "RPBE": [0.0, 0.0, 0.0], "range": [0.0, 0.0, 0.0], "range_without_RPBE": [0.0, 0.0, 0.0]}}}, "in_rev-vdW-DF2": {"apart": {"NiCp(NO)*": "Ni to 1 Ni and 2 Si; N to 2 Si; O to 1 Si", "Ni(Cp)*": "Ni to 1 Ni and 3 Si", "NO*": "N to 2 Si; O to 1 Ni and 1 Si"}, "along_the_path": {"before": {"eV_against_the_top_on_the_structures_mesh": -0.02, "parting_Ni1–N12_Å": 2.02, "bonded": "Ni to 3 Si; N to 1 Si; O to 1 Si"}, "top": {"eV_against_the_top_on_the_structures_mesh": 0.0, "parting_Ni1–N12_Å": 2.27, "bonded": "Ni to 3 Si; N to 1 Si; O to 1 Si"}, "after": {"eV_against_the_top_on_the_structures_mesh": -0.16, "parting_Ni1–N12_Å": 2.97, "bonded": "Ni to 1 Ni and 3 Si; N to 1 Si; O to 1 Si"}}, "at_the_top": {"bonds_to_the_slab_Å": {"Ni1–Si(s)": [2.29, 2.47, 2.5], "N12–Si(s)": [1.78], "O13–Si(s)": [1.76]}, "own_bonds_Å": {"Ni1–C2": 2.2, "Ni1–C4": 2.14, "C2–C4": 1.44, "Ni1–C6": 2.12, "C4–C6": 1.43, "Ni1–C8": 2.16, "C6–C8": 1.43, "Ni1–C10": 2.22, "C2–C10": 1.41, "C8–C10": 1.43, "Ni1–N12": 2.27, "N12–O13": 1.37}, "bader_charge_e": -1.56, "bader_charges_e": {"Ni1": 0.14, "C2": -0.09, "C4": -0.12, "C6": -0.1, "C8": -0.07, "C10": -0.07, "N12": -0.71, "O13": -0.89}, "work_function_eV": {"clean": 4.92, "with_it": 4.51}, "largest_move_of_a_slab_atom_Å": 0.35, "wavenumbers_cm-1": "63i 49 69 84 133 161 170 238 264 315 321 380 464 547 554 568 779 804 805 810 820 861 882 894 987 1000 1033 1043 1111 1244 1316 1319 1398 1420 3121 3133 3139 3150 3163", "structure_Å": "Ni1 0.00 0.00 1.26; C2 -1.41 -0.60 2.84; H3 -2.50 -0.60 2.73; C4 -0.54 -1.68 2.48; H5 -0.85 -2.66 2.11; C6 0.80 -1.28 2.76; H7 1.70 -1.88 2.62; C8 0.75 0.05 3.29; H9 1.60 0.66 3.56; C10 -0.62 0.46 3.35; H11 -0.98 1.44 3.64; N12 0.86 2.10 1.34; O13 2.20 2.33 1.47; Si(s) -1.20 -1.33 -0.48; Si(s) 0.11 1.93 -0.27; Si(s) 1.66 -0.47 -0.25; Si(s) 3.13 2.45 -0.02"}}, "run_times": ["a search for a fragment's poses with the learned potential PET-MAD (103 atoms): 1,452 s on 16 vCPUs (AMD EPYC).", "a search for a step's saddles with the learned potential PET-MAD (103 atoms): 982 s on 16 vCPUs (AMD EPYC).", "rev-vdW-DF2 search for a saddle and its ends in our DFT code, with the learned potential PET-MAD choosing the steps (103 atoms): 697 s on 16 vCPUs (AMD EPYC).", "rev-vdW-DF2 relaxation of a slab in our DFT code (90 atoms): 40 s on 16 vCPUs (AMD EPYC).", "rev-vdW-DF2 single point on a slab in our DFT code, with a search for lower electronic states, 3 runs (90 to 103 atoms): 27 to 373 s each on 16 vCPUs (AMD EPYC).", "r²SCAN+rVV10 single point on a slab in our DFT code, with a search for lower electronic states, 2 runs (90 to 103 atoms): 126 to 172 s each on 16 vCPUs (AMD EPYC).", "optB88-vdW single point on a slab in our DFT code, with a search for lower electronic states, 2 runs (90 to 103 atoms): 44 to 65 s each on 16 vCPUs (AMD EPYC).", "RPBE single point on a slab in our DFT code, with a search for lower electronic states, 2 runs (90 to 103 atoms): 29 to 46 s each on 16 vCPUs (AMD EPYC).", "searches for saddles and their ends with a learned potential, and not DFT (103 atoms): 22 s on one shared H100.", "rev-vdW-DF2 force constants of an adsorbate by finite differences in our DFT code, 3 runs (103 atoms): 390 to 692 s each on 16 vCPUs (AMD EPYC)."]}